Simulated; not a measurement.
{"material": "amorphous Zn₀.₉Hf₀.₁O₁.₁ on 4H-SiC", "family": "amorphous insulators on GaN and silicon carbide", "design": {"channel": "4H-SiC", "host": "Zn", "guest": "Hf", "share": 0.1, "nitrogen": 0}, "what": "one periodic stack of amorphous Zn₀.₉Hf₀.₁O₁.₁ and 4H-SiC(0001), with two interfaces", "formula": "Hf6Zn54C120H24O78Si120", "method": "Quenched from the melt with the learned potential PET-MAD, and partly relaxed in r²SCAN with the channel's inner planes held. The barriers use this stack's line-up, HSE06 edges for the channel, and dielectric-dependent PBE0 edges for the vibrating glass. The channel is two mirrored halves, whose backs are capped with hydrogen and face each other across a gap.", "check_against_measurements": {"summary": "Barriers for holes were compared with 18 photoemission values from three groups, mostly of simple oxides on GaN. A change of insulator within one group's values was 0.63 eV off, against 1.03 eV for predicting no change, but among the metal oxides alone it was hardly better than predicting no change. Barriers for electrons failed the same check (1.6 eV off, no better than no change), and oxynitrides, the interface's own dipole and the other properties are unchecked.", "properties": {"barrier for holes": {"bar": "missed, with an error in a change of 0.63 eV, where 0.5 was allowed and predicting no change gives 1.03", "least_change_taken_as_resolved": "0.65 eV"}}, "failed": {"barrier for electrons": "an error in a change of 1.63 eV, against a bar of 0.50 and 1.60 for predicting no change"}}, "known_limit": "Against 12 measured cases on GaN and SiC, ten of this method's conduction edges were within about 0.8 eV, as often high as low. MgO's was about 3 eV too low, and that of an oxide of Al and Ti 1.5 eV too high. So a change in the barrier for electrons between insulators was no better than predicting none.", "caveats": ["By our own rule, a cell is partly crystallised if its cations' strongest Bragg peak is over half a perfect crystal's. Glassy ones have 0.15 to 0.4 of it, and some lie between.", "The hybrid's gaps of these glasses can miss those of real films by about 2 eV either way. Silica's is 9.9 eV against a measured 8.9 (Afanas'ev and Stesmans, 2000), and MgO's barriers on GaN are 2.3 eV for holes and 0.1 for electrons, against a measured 1.2 and 2.8 (Supardan and colleagues, 2019)."], "quench_ps": 15.0, "partly_crystallised": false, "strongest_bragg_peak_of_the_cations": 0.298, "barriers_ev": {"electrons": -1.747, "holes": 1.989}, "r2scan_gap_at_one_k_point_ev": 1.274, "largest_force_left_ev_angstrom": 0.093, "structure_from_learned_potential": {"lattice_angstrom": [[9.228, 5.328, 0.0], [-9.228, 5.328, 0.0], [0.0, 0.0, 47.623]], "sites_fractional": [["Si", 0.9972, 0.5005, 0.5764], ["Si", 0.1611, 0.8331, 0.576], ["Si", 0.998, 0.0009, 0.5759], ["Si", 0.1639, 0.3358, 0.5756], ["Si", 0.3299, 0.666, 0.5765], ["Si", 0.3326, 0.1668, 0.5748], ["Si", 0.4972, 0.4985, 0.576], ["Si", 0.6641, 0.8326, 0.5743], ["Si", 0.496, 0.9983, 0.5753], ["Si", 0.6662, 0.335, 0.5753], ["Si", 0.8313, 0.6677, 0.5757], ["Si", 0.8288, 0.1633, 0.5762], ["C", 0.164, 0.6667, 0.5631], ["C", 0.3297, 0.9984, 0.5622], ["C", 0.1651, 0.1686, 0.5627], ["C", 0.3314, 0.5005, 0.5626], ["C", 0.4959, 0.832, 0.5623], ["C", 0.4993, 0.3341, 0.5623], ["C", 0.6637, 0.6644, 0.5624], ["C", 0.8319, 0.0003, 0.5621], ["C", 0.6641, 0.1659, 0.5626], ["C", 0.8325, 0.5014, 0.5624], ["C", 0.9968, 0.8341, 0.5623], ["C", 0.9959, 0.3326, 0.5631], ["Si", 0.1663, 0.6667, 0.5231], ["Si", 0.3326, 0.9995, 0.5227], ["Si", 0.1663, 0.1671, 0.5229], ["Si", 0.3331, 0.5002, 0.5229], ["Si", 0.4988, 0.8328, 0.5227], ["Si", 0.5, 0.3337, 0.5227], ["Si", 0.6661, 0.6659, 0.5227], ["Si", 0.8333, 0.0003, 0.5226], ["Si", 0.6663, 0.1664, 0.5228], ["Si", 0.8335, 0.5004, 0.5228], ["Si", 0.9994, 0.8335, 0.5227], ["Si", 0.9991, 0.3331, 0.523], ["C", 0.1667, 0.5, 0.5095], ["C", 0.3333, 0.8333, 0.5095], ["C", 0.1667, 1.0, 0.5095], ["C", 0.3333, 0.3333, 0.5095], ["C", 0.5, 0.6667, 0.5095], ["C", 0.5, 0.1667, 0.5095], ["C", 0.6667, 0.5, 0.5095], ["C", 0.8333, 0.8333, 0.5095], ["C", 0.6667, 1.0, 0.5095], ["C", 0.8333, 0.3333, 0.5095], ["C", 0.0, 0.6667, 0.5095], ["C", 0.0, 0.1667, 0.5095], ["Si", 0.1667, 0.5, 0.4697], ["Si", 0.3333, 0.8333, 0.4697], ["Si", 0.1667, 1.0, 0.4697], ["Si", 0.3333, 0.3333, 0.4697], ["Si", 0.5, 0.6667, 0.4697], ["Si", 0.5, 0.1667, 0.4697], ["Si", 0.6667, 0.5, 0.4697], ["Si", 0.8333, 0.8333, 0.4697], ["Si", 0.6667, 1.0, 0.4697], ["Si", 0.8333, 0.3333, 0.4697], ["Si", 0.0, 0.6667, 0.4697], ["Si", 0.0, 0.1667, 0.4697], ["C", 0.1667, 0.6667, 0.4565], ["C", 0.3333, 0.0, 0.4565], ["C", 0.1667, 0.1667, 0.4565], ["C", 0.3333, 0.5, 0.4565], ["C", 0.5, 0.8333, 0.4565], ["C", 0.5, 0.3333, 0.4565], ["C", 0.6667, 0.6667, 0.4565], ["C", 0.8333, 0.0, 0.4565], ["C", 0.6667, 0.1667, 0.4565], ["C", 0.8333, 0.5, 0.4565], ["C", 0.0, 0.8333, 0.4565], ["C", 0.0, 0.3333, 0.4565], ["Si", 0.1667, 0.6667, 0.4168], ["Si", 0.3333, 0.0, 0.4168], ["Si", 0.1667, 0.1667, 0.4168], ["Si", 0.3333, 0.5, 0.4168], ["Si", 0.5, 0.8333, 0.4168], ["Si", 0.5, 0.3333, 0.4168], ["Si", 0.6667, 0.6667, 0.4168], ["Si", 0.8333, 0.0, 0.4168], ["Si", 0.6667, 0.1667, 0.4168], ["Si", 0.8333, 0.5, 0.4168], ["Si", 0.0, 0.8333, 0.4168], ["Si", 0.0, 0.3333, 0.4168], ["C", 1.0, 0.5, 0.4037], ["C", 0.1667, 0.8333, 0.4037], ["C", 0.0, 0.0, 0.4037], ["C", 0.1667, 0.3333, 0.4037], ["C", 0.3333, 0.6667, 0.4037], ["C", 0.3333, 0.1667, 0.4037], ["C", 0.5, 0.5, 0.4037], ["C", 0.6667, 0.8333, 0.4037], ["C", 0.5, 1.0, 0.4037], ["C", 0.6667, 0.3333, 0.4037], ["C", 0.8333, 0.6667, 0.4037], ["C", 0.8333, 0.1667, 0.4037], ["Si", 1.0, 0.5, 0.364], ["Si", 0.1667, 0.8333, 0.364], ["Si", 0.0, 0.0, 0.364], ["Si", 0.1667, 0.3333, 0.364], ["Si", 0.3333, 0.6667, 0.364], ["Si", 0.3333, 0.1667, 0.364], ["Si", 0.5, 0.5, 0.364], ["Si", 0.6667, 0.8333, 0.364], ["Si", 0.5, 1.0, 0.364], ["Si", 0.6667, 0.3333, 0.364], ["Si", 0.8333, 0.6667, 0.364], ["Si", 0.8333, 0.1667, 0.364], ["C", 0.1667, 0.6667, 0.3507], ["C", 0.3333, 0.0, 0.3507], ["C", 0.1667, 0.1667, 0.3507], ["C", 0.3333, 0.5, 0.3507], ["C", 0.5, 0.8333, 0.3507], ["C", 0.5, 0.3333, 0.3507], ["C", 0.6667, 0.6667, 0.3507], ["C", 0.8333, 0.0, 0.3507], ["C", 0.6667, 0.1667, 0.3507], ["C", 0.8333, 0.5, 0.3507], ["C", 0.0, 0.8333, 0.3507], ["C", 0.0, 0.3333, 0.3507], ["H", 0.1667, 0.6667, 0.3283], ["H", 0.3333, 0.0, 0.3283], ["H", 0.1667, 0.1667, 0.3283], ["H", 0.3333, 0.5, 0.3283], ["H", 0.5, 0.8333, 0.3283], ["H", 0.5, 0.3333, 0.3283], ["H", 0.6667, 0.6667, 0.3283], ["H", 0.8333, 0.0, 0.3283], ["H", 0.6667, 0.1667, 0.3283], ["H", 0.8333, 0.5, 0.3283], ["H", 0.0, 0.8333, 0.3283], ["H", 0.0, 0.3333, 0.3283], ["Si", 0.0006, 0.5053, 0.9993], ["Si", 0.1692, 0.8368, 1.0], ["Si", 0.0, 0.0016, 0.9999], ["Si", 0.1672, 0.3343, 0.9996], ["Si", 0.331, 0.6659, 0.9997], ["Si", 0.3342, 0.1692, 0.0004], ["Si", 0.5007, 0.5033, 0.0011], ["Si", 0.6661, 0.8373, 0.0001], ["Si", 0.501, 0.0007, 0.9995], ["Si", 0.6666, 0.3379, 0.9995], ["Si", 0.8346, 0.668, 0.0002], ["Si", 0.8329, 0.1718, 0.9998], ["C", 0.1663, 0.6689, 0.0132], ["C", 0.3353, 0.0025, 0.0131], ["C", 0.1662, 0.1677, 0.0131], ["C", 0.332, 0.5, 0.0132], ["C", 0.4988, 0.8337, 0.0131], ["C", 0.5005, 0.3358, 0.0136], ["C", 0.6686, 0.6707, 0.0131], ["C", 0.8337, 0.0043, 0.0129], ["C", 0.6664, 0.1697, 0.0125], ["C", 0.8335, 0.502, 0.0134], ["C", 0.0007, 0.8353, 0.0129], ["C", 0.0011, 0.337, 0.0122], ["Si", 0.1664, 0.667, 0.0527], ["Si", 0.3338, 0.0003, 0.0527], ["Si", 0.1665, 0.1668, 0.0528], ["Si", 0.3328, 0.4997, 0.0528], ["Si", 0.4997, 0.8333, 0.0527], ["Si", 0.5002, 0.3336, 0.053], ["Si", 0.6671, 0.6675, 0.0529], ["Si", 0.8334, 0.0009, 0.0527], ["Si", 0.6666, 0.1672, 0.0526], ["Si", 0.8334, 0.5004, 0.0528], ["Si", 0.0001, 0.8336, 0.0527], ["Si", 0.0003, 0.334, 0.0525], ["C", 0.1667, 0.5, 0.066], ["C", 0.3333, 0.8333, 0.066], ["C", 0.1667, 1.0, 0.066], ["C", 0.3333, 0.3333, 0.066], ["C", 0.5, 0.6667, 0.066], ["C", 0.5, 0.1667, 0.066], ["C", 0.6667, 0.5, 0.066], ["C", 0.8333, 0.8333, 0.066], ["C", 0.6667, 1.0, 0.066], ["C", 0.8333, 0.3333, 0.066], ["C", 0.0, 0.6667, 0.066], ["C", 0.0, 0.1667, 0.066], ["Si", 0.1667, 0.5, 0.1057], ["Si", 0.3333, 0.8333, 0.1057], ["Si", 0.1667, 1.0, 0.1057], ["Si", 0.3333, 0.3333, 0.1057], ["Si", 0.5, 0.6667, 0.1057], ["Si", 0.5, 0.1667, 0.1057], ["Si", 0.6667, 0.5, 0.1057], ["Si", 0.8333, 0.8333, 0.1057], ["Si", 0.6667, 1.0, 0.1057], ["Si", 0.8333, 0.3333, 0.1057], ["Si", 0.0, 0.6667, 0.1057], ["Si", 0.0, 0.1667, 0.1057], ["C", 0.1667, 0.6667, 0.119], ["C", 0.3333, 0.0, 0.119], ["C", 0.1667, 0.1667, 0.119], ["C", 0.3333, 0.5, 0.119], ["C", 0.5, 0.8333, 0.119], ["C", 0.5, 0.3333, 0.119], ["C", 0.6667, 0.6667, 0.119], ["C", 0.8333, 0.0, 0.119], ["C", 0.6667, 0.1667, 0.119], ["C", 0.8333, 0.5, 0.119], ["C", 0.0, 0.8333, 0.119], ["C", 0.0, 0.3333, 0.119], ["Si", 0.1667, 0.6667, 0.1586], ["Si", 0.3333, 0.0, 0.1586], ["Si", 0.1667, 0.1667, 0.1586], ["Si", 0.3333, 0.5, 0.1586], ["Si", 0.5, 0.8333, 0.1586], ["Si", 0.5, 0.3333, 0.1586], ["Si", 0.6667, 0.6667, 0.1586], ["Si", 0.8333, 0.0, 0.1586], ["Si", 0.6667, 0.1667, 0.1586], ["Si", 0.8333, 0.5, 0.1586], ["Si", 0.0, 0.8333, 0.1586], ["Si", 0.0, 0.3333, 0.1586], ["C", 1.0, 0.5, 0.1717], ["C", 0.1667, 0.8333, 0.1717], ["C", 0.0, 0.0, 0.1717], ["C", 0.1667, 0.3333, 0.1717], ["C", 0.3333, 0.6667, 0.1717], ["C", 0.3333, 0.1667, 0.1717], ["C", 0.5, 0.5, 0.1717], ["C", 0.6667, 0.8333, 0.1717], ["C", 0.5, 1.0, 0.1717], ["C", 0.6667, 0.3333, 0.1717], ["C", 0.8333, 0.6667, 0.1717], ["C", 0.8333, 0.1667, 0.1717], ["Si", 1.0, 0.5, 0.2115], ["Si", 0.1667, 0.8333, 0.2115], ["Si", 0.0, 0.0, 0.2115], ["Si", 0.1667, 0.3333, 0.2115], ["Si", 0.3333, 0.6667, 0.2115], ["Si", 0.3333, 0.1667, 0.2115], ["Si", 0.5, 0.5, 0.2115], ["Si", 0.6667, 0.8333, 0.2115], ["Si", 0.5, 1.0, 0.2115], ["Si", 0.6667, 0.3333, 0.2115], ["Si", 0.8333, 0.6667, 0.2115], ["Si", 0.8333, 0.1667, 0.2115], ["C", 0.1667, 0.6667, 0.2247], ["C", 0.3333, 0.0, 0.2247], ["C", 0.1667, 0.1667, 0.2247], ["C", 0.3333, 0.5, 0.2247], ["C", 0.5, 0.8333, 0.2247], ["C", 0.5, 0.3333, 0.2247], ["C", 0.6667, 0.6667, 0.2247], ["C", 0.8333, 0.0, 0.2247], ["C", 0.6667, 0.1667, 0.2247], ["C", 0.8333, 0.5, 0.2247], ["C", 0.0, 0.8333, 0.2247], ["C", 0.0, 0.3333, 0.2247], ["H", 0.1667, 0.6667, 0.2472], ["H", 0.3333, 0.0, 0.2472], ["H", 0.1667, 0.1667, 0.2472], ["H", 0.3333, 0.5, 0.2472], ["H", 0.5, 0.8333, 0.2472], ["H", 0.5, 0.3333, 0.2472], ["H", 0.6667, 0.6667, 0.2472], ["H", 0.8333, 0.0, 0.2472], ["H", 0.6667, 0.1667, 0.2472], ["H", 0.8333, 0.5, 0.2472], ["H", 0.0, 0.8333, 0.2472], ["H", 0.0, 0.3333, 0.2472], ["Zn", 0.4413, 0.2169, 0.895], ["O", 0.9821, 0.264, 0.8367], ["O", 0.5142, 0.2747, 0.8571], ["Zn", 0.5543, 0.8031, 0.7753], ["Zn", 0.7701, 0.0582, 0.7372], ["O", 0.7972, 0.9035, 0.7261], ["O", 0.8771, 0.0607, 0.9153], ["Zn", 0.2, 0.5837, 0.7203], ["O", 0.2105, 0.1335, 0.8295], ["Zn", 0.9811, 0.6701, 0.6931], ["O", 0.0444, 0.7134, 0.9037], ["Zn", 0.9115, 0.2935, 0.8008], ["Hf", 0.6534, 0.5029, 0.9377], ["O", 0.7252, 0.1589, 0.8739], ["O", 0.5866, 0.6138, 0.7079], ["O", 0.82, 0.1525, 0.6111], ["Hf", 0.139, 0.248, 0.7535], ["O", 0.7731, 0.4539, 0.914], ["O", 0.211, 0.3653, 0.7927], ["Zn", 0.6465, 0.5002, 0.688], ["O", 0.004, 0.3456, 0.662], ["Zn", 0.1223, 0.0316, 0.6785], ["Zn", 0.8257, 0.5066, 0.6306], ["Zn", 0.7928, 0.8536, 0.6864], ["O", 0.6574, 0.8255, 0.608], ["O", 0.1991, 0.2171, 0.6593], ["Zn", 0.0268, 0.6512, 0.7558], ["O", 0.489, 0.4929, 0.6107], ["Zn", 0.3719, 0.0932, 0.8369], ["Zn", 0.6548, 0.763, 0.8893], ["O", 0.8082, 0.5035, 0.6716], ["O", 0.5948, 0.9825, 0.7596], ["Zn", 0.6913, 0.0221, 0.9412], ["O", 0.5029, 0.997, 0.965], ["O", 0.9788, 0.3641, 0.9092], ["O", 0.4659, 0.3769, 0.9164], ["Zn", 0.4482, 0.7748, 0.9417], ["Zn", 0.2983, 0.3609, 0.6885], ["Hf", 0.1537, 0.5201, 0.6413], ["Zn", 0.0041, 0.5964, 0.8222], ["Zn", 0.3335, 0.3355, 0.9467], ["O", 0.8352, 0.6671, 0.9652], ["O", 0.2444, 0.429, 0.726], ["O", 0.5813, 0.8207, 0.8607], ["Zn", 0.5684, 0.0551, 0.7976], ["Hf", 0.3825, 0.7108, 0.8459], ["O", 0.3378, 0.1683, 0.6091], ["Zn", 0.5347, 0.4653, 0.8502], ["Zn", 0.4637, 0.1449, 0.6855], ["O", 0.3302, 0.5291, 0.6626], ["Zn", 0.0169, 0.1742, 0.634], ["O", 0.6987, 0.3717, 0.7495], ["O", 0.3959, 0.0658, 0.7276], ["O", 0.0977, 0.1363, 0.7153], ["O", 0.3346, 0.1708, 0.9661], ["Zn", 0.5499, 0.9806, 0.8784], ["Zn", 0.0298, 0.6852, 0.9438], ["Zn", 0.3421, 0.0129, 0.9471], ["Hf", 0.1854, 0.3024, 0.8386], ["O", 0.504, 0.5027, 0.9669], ["O", 0.622, 0.4949, 0.8092], ["O", 0.1275, 0.656, 0.665], ["O", 0.0375, 0.7898, 0.7293], ["Zn", 0.3301, 0.3232, 0.629], ["O", 0.1543, 0.84, 0.6103], ["Zn", 0.7209, 0.3062, 0.8511], ["O", 0.2553, 0.6631, 0.8793], ["Zn", 0.4568, 0.5132, 0.7369], ["O", 0.4827, 0.847, 0.8094], ["O", 0.3669, 0.7651, 0.7067], ["Zn", 0.4363, 0.4344, 0.7919], ["Zn", 0.8336, 0.8458, 0.9455], ["O", 0.0037, 0.529, 0.7207], ["Zn", 0.8196, 0.3232, 0.6791], ["O", 0.6677, 0.8465, 0.9656], ["O", 0.8891, 0.0423, 0.6639], ["Zn", 0.5177, 0.2813, 0.7335], ["Zn", 0.8665, 0.3562, 0.7408], ["Zn", 0.24, 0.8451, 0.888], ["O", 0.1007, 0.049, 0.7694], ["O", 0.631, 0.1718, 0.6669], ["O", 0.8343, 0.183, 0.9644], ["O", 0.6206, 0.7931, 0.6616], ["O", 0.3714, 0.925, 0.8544], ["O", 0.4924, 0.0017, 0.6099], ["Zn", 0.2784, 0.8287, 0.68], ["Zn", 0.6546, 0.1696, 0.6283], ["O", 0.9464, 0.2321, 0.7637], ["Zn", 0.7878, 0.6728, 0.8252], ["O", 0.9645, 0.8308, 0.672], ["O", 0.6762, 0.3408, 0.6097], ["O", 0.3597, 0.0292, 0.7956], ["O", 0.7121, 0.6392, 0.8624], ["Zn", 0.0541, 0.5375, 0.8869], ["O", 0.9936, 0.0008, 0.9653], ["O", 0.3235, 0.6557, 0.6112], ["Zn", 0.2956, 0.0779, 0.7606], ["O", 0.2894, 0.9981, 0.6673], ["O", 0.1754, 0.8448, 0.9655], ["O", 0.4566, 0.606, 0.7718], ["O", 0.9963, 0.0027, 0.6103], ["O", 0.9796, 0.7708, 0.8128], ["O", 0.7264, 0.7001, 0.9182], ["O", 0.8309, 0.2157, 0.7116], ["Zn", 0.5034, 0.6632, 0.6304], ["O", 0.9005, 0.5008, 0.8561], ["O", 0.3733, 0.5048, 0.8419], ["O", 0.8367, 0.6687, 0.6102], ["O", 0.2487, 0.7193, 0.7608], ["O", 0.564, 0.8882, 0.9135], ["O", 0.1673, 0.3252, 0.9646], ["O", 0.1621, 0.3439, 0.6106], ["O", 0.7074, 0.2421, 0.8107], ["Hf", 0.9288, 0.2032, 0.8837], ["Zn", 0.0055, 0.1725, 0.9453], ["Zn", 0.9775, 0.9238, 0.7354], ["Zn", 0.4761, 0.6884, 0.6885], ["Zn", 0.3244, 0.9988, 0.6275], ["Zn", 0.7327, 0.9647, 0.6374], ["O", 0.1372, 0.2518, 0.8779], ["O", 0.4642, 0.3235, 0.6958], ["Zn", 0.9848, 0.8367, 0.6312], ["Zn", 0.7178, 0.4079, 0.7886], ["Zn", 0.8504, 0.3632, 0.9403], ["O", 0.2039, 0.6397, 0.8181], ["Zn", 0.2874, 0.8252, 0.7977], ["Zn", 0.4079, 0.8977, 0.7384], ["Zn", 0.2498, 0.5616, 0.7834], ["O", 0.9978, 0.5032, 0.6111], ["O", 0.6727, 0.3532, 0.9652], ["O", 0.3195, 0.6522, 0.966], ["O", 0.3732, 0.3056, 0.7576], ["Zn", 0.8471, 0.6099, 0.8855], ["O", 0.3569, 0.0265, 0.9078], ["Zn", 0.0891, 0.97, 0.807], ["O", 0.9395, 0.4964, 0.7856], ["O", 0.9964, 0.5133, 0.965], ["Zn", 0.9787, 0.1952, 0.6916]]}, "structure_after_r2scan": {"lattice_angstrom": [[9.228, 5.328, 0.0], [-9.228, 5.328, 0.0], [0.0, 0.0, 47.623]], "sites_fractional": [["Si", 0.9996, 0.4989, 0.5763], ["Si", 0.1623, 0.831, 0.5758], ["Si", 0.9988, 0.9989, 0.5756], ["Si", 0.166, 0.3339, 0.5753], ["Si", 0.3321, 0.6646, 0.5762], ["Si", 0.3337, 0.1645, 0.5746], ["Si", 0.4989, 0.497, 0.5756], ["Si", 0.6651, 0.8316, 0.574], ["Si", 0.4971, 0.9963, 0.5751], ["Si", 0.6669, 0.333, 0.5754], ["Si", 0.8319, 0.6657, 0.5757], ["Si", 0.8309, 0.1616, 0.5761], ["C", 0.1656, 0.6652, 0.5631], ["C", 0.3307, 0.9965, 0.5621], ["C", 0.1662, 0.1668, 0.5627], ["C", 0.3328, 0.499, 0.5624], ["C", 0.4971, 0.8307, 0.5621], ["C", 0.5002, 0.3321, 0.5622], ["C", 0.6651, 0.6637, 0.5623], ["C", 0.833, 0.9988, 0.562], ["C", 0.6656, 0.1646, 0.5627], ["C", 0.8338, 0.4996, 0.5627], ["C", 0.9977, 0.8321, 0.5623], ["C", 0.9976, 0.3312, 0.5632], ["Si", 0.1665, 0.6664, 0.523], ["Si", 0.3327, 0.9991, 0.5226], ["Si", 0.1664, 0.1667, 0.5228], ["Si", 0.3333, 0.4999, 0.5227], ["Si", 0.4988, 0.8326, 0.5226], ["Si", 0.5002, 0.3333, 0.5226], ["Si", 0.6663, 0.6657, 0.5227], ["Si", 0.8335, 0.0, 0.5225], ["Si", 0.6666, 0.1662, 0.5228], ["Si", 0.8337, 0.5001, 0.5228], ["Si", 0.9994, 0.8331, 0.5227], ["Si", 0.9993, 0.3328, 0.523], ["C", 0.1667, 0.5, 0.5095], ["C", 0.3333, 0.8333, 0.5095], ["C", 0.1667, 1.0, 0.5095], ["C", 0.3333, 0.3333, 0.5095], ["C", 0.5, 0.6667, 0.5095], ["C", 0.5, 0.1667, 0.5095], ["C", 0.6667, 0.5, 0.5095], ["C", 0.8333, 0.8333, 0.5095], ["C", 0.6667, 1.0, 0.5095], ["C", 0.8333, 0.3333, 0.5095], ["C", 0.0, 0.6667, 0.5095], ["C", 0.0, 0.1667, 0.5095], ["Si", 0.1667, 0.5, 0.4697], ["Si", 0.3333, 0.8333, 0.4697], ["Si", 0.1667, 1.0, 0.4697], ["Si", 0.3333, 0.3333, 0.4697], ["Si", 0.5, 0.6667, 0.4697], ["Si", 0.5, 0.1667, 0.4697], ["Si", 0.6667, 0.5, 0.4697], ["Si", 0.8333, 0.8333, 0.4697], ["Si", 0.6667, 1.0, 0.4697], ["Si", 0.8333, 0.3333, 0.4697], ["Si", 0.0, 0.6667, 0.4697], ["Si", 0.0, 0.1667, 0.4697], ["C", 0.1667, 0.6667, 0.4565], ["C", 0.3333, 0.0, 0.4565], ["C", 0.1667, 0.1667, 0.4565], ["C", 0.3333, 0.5, 0.4565], ["C", 0.5, 0.8333, 0.4565], ["C", 0.5, 0.3333, 0.4565], ["C", 0.6667, 0.6667, 0.4565], ["C", 0.8333, 0.0, 0.4565], ["C", 0.6667, 0.1667, 0.4565], ["C", 0.8333, 0.5, 0.4565], ["C", 0.0, 0.8333, 0.4565], ["C", 0.0, 0.3333, 0.4565], ["Si", 0.1667, 0.6667, 0.4168], ["Si", 0.3333, 0.0, 0.4168], ["Si", 0.1667, 0.1667, 0.4168], ["Si", 0.3333, 0.5, 0.4168], ["Si", 0.5, 0.8333, 0.4168], ["Si", 0.5, 0.3333, 0.4168], ["Si", 0.6667, 0.6667, 0.4168], ["Si", 0.8333, 0.0, 0.4168], ["Si", 0.6667, 0.1667, 0.4168], ["Si", 0.8333, 0.5, 0.4168], ["Si", 0.0, 0.8333, 0.4168], ["Si", 0.0, 0.3333, 0.4168], ["C", 1.0, 0.5, 0.4037], ["C", 0.1667, 0.8333, 0.4037], ["C", 0.0, 0.0, 0.4037], ["C", 0.1667, 0.3333, 0.4037], ["C", 0.3333, 0.6667, 0.4037], ["C", 0.3333, 0.1667, 0.4037], ["C", 0.5, 0.5, 0.4037], ["C", 0.6667, 0.8333, 0.4037], ["C", 0.5, 1.0, 0.4037], ["C", 0.6667, 0.3333, 0.4037], ["C", 0.8333, 0.6667, 0.4037], ["C", 0.8333, 0.1667, 0.4037], ["Si", 1.0, 0.5, 0.364], ["Si", 0.1667, 0.8333, 0.364], ["Si", 0.0, 0.0, 0.364], ["Si", 0.1667, 0.3333, 0.364], ["Si", 0.3333, 0.6667, 0.364], ["Si", 0.3333, 0.1667, 0.364], ["Si", 0.5, 0.5, 0.364], ["Si", 0.6667, 0.8333, 0.364], ["Si", 0.5, 1.0, 0.364], ["Si", 0.6667, 0.3333, 0.364], ["Si", 0.8333, 0.6667, 0.364], ["Si", 0.8333, 0.1667, 0.364], ["C", 0.1667, 0.6667, 0.3507], ["C", 0.3333, 0.0, 0.3507], ["C", 0.1667, 0.1667, 0.3507], ["C", 0.3333, 0.5, 0.3507], ["C", 0.5, 0.8333, 0.3507], ["C", 0.5, 0.3333, 0.3507], ["C", 0.6667, 0.6667, 0.3507], ["C", 0.8333, 0.0, 0.3507], ["C", 0.6667, 0.1667, 0.3507], ["C", 0.8333, 0.5, 0.3507], ["C", 0.0, 0.8333, 0.3507], ["C", 0.0, 0.3333, 0.3507], ["H", 0.1667, 0.6667, 0.3283], ["H", 0.3333, 0.0, 0.3283], ["H", 0.1667, 0.1667, 0.3283], ["H", 0.3333, 0.5, 0.3283], ["H", 0.5, 0.8333, 0.3283], ["H", 0.5, 0.3333, 0.3283], ["H", 0.6667, 0.6667, 0.3283], ["H", 0.8333, 0.0, 0.3283], ["H", 0.6667, 0.1667, 0.3283], ["H", 0.8333, 0.5, 0.3283], ["H", 0.0, 0.8333, 0.3283], ["H", 0.0, 0.3333, 0.3283], ["Si", 0.0013, 0.5036, 0.9995], ["Si", 0.1693, 0.8361, 0.0002], ["Si", 0.0006, 0.9999, 0.0002], ["Si", 0.1686, 0.3335, 0.9993], ["Si", 0.3316, 0.6651, 0.9993], ["Si", 0.3344, 0.1685, 0.0003], ["Si", 0.5024, 0.5026, 0.0009], ["Si", 0.6665, 0.8354, 0.0001], ["Si", 0.5007, 0.0004, 0.0], ["Si", 0.6676, 0.3364, 0.9998], ["Si", 0.8357, 0.6668, 0.0004], ["Si", 0.8343, 0.1706, 0.9999], ["C", 0.1672, 0.6681, 0.013], ["C", 0.3352, 0.002, 0.0132], ["C", 0.1667, 0.167, 0.0131], ["C", 0.3336, 0.4997, 0.0129], ["C", 0.4993, 0.8329, 0.0129], ["C", 0.5011, 0.3349, 0.0135], ["C", 0.6694, 0.6697, 0.013], ["C", 0.834, 0.0029, 0.0128], ["C", 0.6676, 0.1686, 0.0126], ["C", 0.8344, 0.5008, 0.0135], ["C", 0.0011, 0.834, 0.0131], ["C", 0.0021, 0.3358, 0.0121], ["Si", 0.1666, 0.6668, 0.0526], ["Si", 0.3336, 0.0002, 0.0528], ["Si", 0.1666, 0.1667, 0.0527], ["Si", 0.333, 0.4996, 0.0526], ["Si", 0.4996, 0.833, 0.0526], ["Si", 0.5002, 0.3334, 0.0529], ["Si", 0.6672, 0.6672, 0.0528], ["Si", 0.8333, 0.0006, 0.0527], ["Si", 0.6668, 0.167, 0.0526], ["Si", 0.8335, 0.5002, 0.0529], ["Si", 0.0001, 0.8332, 0.0528], ["Si", 0.0005, 0.3337, 0.0524], ["C", 0.1667, 0.5, 0.066], ["C", 0.3333, 0.8333, 0.066], ["C", 0.1667, 1.0, 0.066], ["C", 0.3333, 0.3333, 0.066], ["C", 0.5, 0.6667, 0.066], ["C", 0.5, 0.1667, 0.066], ["C", 0.6667, 0.5, 0.066], ["C", 0.8333, 0.8333, 0.066], ["C", 0.6667, 1.0, 0.066], ["C", 0.8333, 0.3333, 0.066], ["C", 0.0, 0.6667, 0.066], ["C", 0.0, 0.1667, 0.066], ["Si", 0.1667, 0.5, 0.1057], ["Si", 0.3333, 0.8333, 0.1057], ["Si", 0.1667, 1.0, 0.1057], ["Si", 0.3333, 0.3333, 0.1057], ["Si", 0.5, 0.6667, 0.1057], ["Si", 0.5, 0.1667, 0.1057], ["Si", 0.6667, 0.5, 0.1057], ["Si", 0.8333, 0.8333, 0.1057], ["Si", 0.6667, 1.0, 0.1057], ["Si", 0.8333, 0.3333, 0.1057], ["Si", 0.0, 0.6667, 0.1057], ["Si", 0.0, 0.1667, 0.1057], ["C", 0.1667, 0.6667, 0.119], ["C", 0.3333, 0.0, 0.119], ["C", 0.1667, 0.1667, 0.119], ["C", 0.3333, 0.5, 0.119], ["C", 0.5, 0.8333, 0.119], ["C", 0.5, 0.3333, 0.119], ["C", 0.6667, 0.6667, 0.119], ["C", 0.8333, 0.0, 0.119], ["C", 0.6667, 0.1667, 0.119], ["C", 0.8333, 0.5, 0.119], ["C", 0.0, 0.8333, 0.119], ["C", 0.0, 0.3333, 0.119], ["Si", 0.1667, 0.6667, 0.1586], ["Si", 0.3333, 0.0, 0.1586], ["Si", 0.1667, 0.1667, 0.1586], ["Si", 0.3333, 0.5, 0.1586], ["Si", 0.5, 0.8333, 0.1586], ["Si", 0.5, 0.3333, 0.1586], ["Si", 0.6667, 0.6667, 0.1586], ["Si", 0.8333, 0.0, 0.1586], ["Si", 0.6667, 0.1667, 0.1586], ["Si", 0.8333, 0.5, 0.1586], ["Si", 0.0, 0.8333, 0.1586], ["Si", 0.0, 0.3333, 0.1586], ["C", 1.0, 0.5, 0.1717], ["C", 0.1667, 0.8333, 0.1717], ["C", 0.0, 0.0, 0.1717], ["C", 0.1667, 0.3333, 0.1717], ["C", 0.3333, 0.6667, 0.1717], ["C", 0.3333, 0.1667, 0.1717], ["C", 0.5, 0.5, 0.1717], ["C", 0.6667, 0.8333, 0.1717], ["C", 0.5, 1.0, 0.1717], ["C", 0.6667, 0.3333, 0.1717], ["C", 0.8333, 0.6667, 0.1717], ["C", 0.8333, 0.1667, 0.1717], ["Si", 1.0, 0.5, 0.2115], ["Si", 0.1667, 0.8333, 0.2115], ["Si", 0.0, 0.0, 0.2115], ["Si", 0.1667, 0.3333, 0.2115], ["Si", 0.3333, 0.6667, 0.2115], ["Si", 0.3333, 0.1667, 0.2115], ["Si", 0.5, 0.5, 0.2115], ["Si", 0.6667, 0.8333, 0.2115], ["Si", 0.5, 1.0, 0.2115], ["Si", 0.6667, 0.3333, 0.2115], ["Si", 0.8333, 0.6667, 0.2115], ["Si", 0.8333, 0.1667, 0.2115], ["C", 0.1667, 0.6667, 0.2247], ["C", 0.3333, 0.0, 0.2247], ["C", 0.1667, 0.1667, 0.2247], ["C", 0.3333, 0.5, 0.2247], ["C", 0.5, 0.8333, 0.2247], ["C", 0.5, 0.3333, 0.2247], ["C", 0.6667, 0.6667, 0.2247], ["C", 0.8333, 0.0, 0.2247], ["C", 0.6667, 0.1667, 0.2247], ["C", 0.8333, 0.5, 0.2247], ["C", 0.0, 0.8333, 0.2247], ["C", 0.0, 0.3333, 0.2247], ["H", 0.1667, 0.6667, 0.2472], ["H", 0.3333, 0.0, 0.2472], ["H", 0.1667, 0.1667, 0.2472], ["H", 0.3333, 0.5, 0.2472], ["H", 0.5, 0.8333, 0.2472], ["H", 0.5, 0.3333, 0.2472], ["H", 0.6667, 0.6667, 0.2472], ["H", 0.8333, 0.0, 0.2472], ["H", 0.6667, 0.1667, 0.2472], ["H", 0.8333, 0.5, 0.2472], ["H", 0.0, 0.8333, 0.2472], ["H", 0.0, 0.3333, 0.2472], ["Zn", 0.451, 0.215, 0.8956], ["O", 0.0039, 0.2481, 0.8355], ["O", 0.5376, 0.2674, 0.8578], ["Zn", 0.5758, 0.793, 0.7758], ["Zn", 0.7854, 0.0447, 0.7363], ["O", 0.8142, 0.8896, 0.7262], ["O", 0.8992, 0.0476, 0.9137], ["Zn", 0.2043, 0.5524, 0.709], ["O", 0.234, 0.1254, 0.8303], ["Zn", 0.9937, 0.6593, 0.6929], ["O", 0.0628, 0.6983, 0.9042], ["Zn", 0.9332, 0.2808, 0.8003], ["Hf", 0.6615, 0.4977, 0.9385], ["O", 0.7503, 0.1499, 0.8724], ["O", 0.6009, 0.6013, 0.7069], ["O", 0.8255, 0.1501, 0.6111], ["Hf", 0.1616, 0.2378, 0.7529], ["O", 0.7754, 0.4395, 0.9139], ["O", 0.2347, 0.358, 0.7919], ["Zn", 0.6625, 0.4897, 0.6872], ["O", 0.0204, 0.3381, 0.6621], ["Zn", 0.1368, 0.0216, 0.6783], ["Zn", 0.8312, 0.5026, 0.6298], ["Zn", 0.8098, 0.8454, 0.6861], ["O", 0.6583, 0.8262, 0.6078], ["O", 0.2104, 0.2079, 0.6591], ["Zn", 0.0594, 0.6425, 0.7544], ["O", 0.4935, 0.4906, 0.6104], ["Zn", 0.396, 0.0857, 0.8381], ["Zn", 0.6857, 0.7505, 0.8868], ["O", 0.8228, 0.4917, 0.6711], ["O", 0.6136, 0.9699, 0.7596], ["Zn", 0.678, 0.0217, 0.9443], ["O", 0.5018, 0.9995, 0.9654], ["O", 0.9906, 0.3518, 0.9097], ["O", 0.4741, 0.3765, 0.9161], ["Zn", 0.4569, 0.7644, 0.9413], ["Zn", 0.3187, 0.3507, 0.6874], ["Hf", 0.1639, 0.5129, 0.6399], ["Zn", 0.0308, 0.5832, 0.8222], ["Zn", 0.3393, 0.3373, 0.9467], ["O", 0.8375, 0.6642, 0.9653], ["O", 0.2608, 0.4148, 0.724], ["O", 0.6065, 0.8139, 0.8612], ["Zn", 0.5924, 0.0457, 0.7976], ["Hf", 0.4064, 0.7009, 0.8467], ["O", 0.3394, 0.1632, 0.6089], ["Zn", 0.5605, 0.4568, 0.8496], ["Zn", 0.4809, 0.1335, 0.6851], ["O", 0.3409, 0.5201, 0.6623], ["Zn", 0.0265, 0.1702, 0.6339], ["O", 0.7204, 0.3607, 0.7489], ["O", 0.4172, 0.0537, 0.728], ["O", 0.1134, 0.1222, 0.7151], ["O", 0.3354, 0.1705, 0.9659], ["Zn", 0.5756, 0.9739, 0.8779], ["Zn", 0.0349, 0.6829, 0.9446], ["Zn", 0.34, 0.0111, 0.9471], ["Hf", 0.2084, 0.2947, 0.8381], ["O", 0.5101, 0.5029, 0.9664], ["O", 0.6476, 0.4876, 0.8085], ["O", 0.1476, 0.6433, 0.6676], ["O", 0.0564, 0.7785, 0.7285], ["Zn", 0.3378, 0.3205, 0.6285], ["O", 0.1558, 0.8349, 0.6103], ["Zn", 0.7444, 0.2978, 0.8509], ["O", 0.2816, 0.6568, 0.8804], ["Zn", 0.4729, 0.5036, 0.7362], ["O", 0.5095, 0.8396, 0.8104], ["O", 0.3806, 0.7508, 0.7065], ["Zn", 0.4607, 0.4288, 0.7916], ["Zn", 0.836, 0.8484, 0.9447], ["O", 0.022, 0.5164, 0.7205], ["Zn", 0.8327, 0.3083, 0.6781], ["O", 0.6673, 0.8433, 0.9653], ["O", 0.9027, 0.0346, 0.6639], ["Zn", 0.5392, 0.2712, 0.733], ["Zn", 0.8887, 0.3441, 0.7408], ["Zn", 0.2628, 0.8381, 0.8892], ["O", 0.1252, 0.0398, 0.769], ["O", 0.6451, 0.1553, 0.6664], ["O", 0.8373, 0.1796, 0.964], ["O", 0.6384, 0.7847, 0.6612], ["O", 0.3939, 0.9157, 0.8548], ["O", 0.4938, 0.9971, 0.6097], ["Zn", 0.2979, 0.8245, 0.6804], ["Zn", 0.658, 0.1641, 0.6272], ["O", 0.9692, 0.2209, 0.7631], ["Zn", 0.8187, 0.6611, 0.8246], ["O", 0.9782, 0.8208, 0.6716], ["O", 0.6768, 0.3369, 0.61], ["O", 0.3822, 0.022, 0.7967], ["O", 0.7402, 0.6288, 0.8615], ["Zn", 0.0831, 0.5296, 0.8893], ["O", 0.9947, 0.9972, 0.9656], ["O", 0.3278, 0.6527, 0.611], ["Zn", 0.321, 0.0697, 0.7611], ["O", 0.3034, 0.9899, 0.6674], ["O", 0.1754, 0.8444, 0.9657], ["O", 0.4775, 0.5966, 0.7711], ["O", 0.9975, 0.9994, 0.6101], ["O", 0.0103, 0.763, 0.8128], ["O", 0.7416, 0.6946, 0.918], ["O", 0.8476, 0.2039, 0.7112], ["Zn", 0.5137, 0.6612, 0.6298], ["O", 0.9256, 0.4899, 0.8559], ["O", 0.4, 0.4976, 0.8413], ["O", 0.8369, 0.665, 0.6104], ["O", 0.272, 0.7193, 0.7632], ["O", 0.5682, 0.8957, 0.9147], ["O", 0.1699, 0.3245, 0.9642], ["O", 0.1676, 0.3416, 0.6105], ["O", 0.7303, 0.2331, 0.8102], ["Hf", 0.9511, 0.1938, 0.8839], ["Zn", 0.009, 0.1661, 0.9455], ["Zn", 0.9963, 0.9118, 0.7354], ["Zn", 0.4944, 0.6813, 0.6879], ["Zn", 0.3263, 0.9937, 0.6269], ["Zn", 0.7484, 0.9606, 0.637], ["O", 0.1638, 0.256, 0.8777], ["O", 0.4819, 0.3115, 0.6953], ["Zn", 0.988, 0.8334, 0.6305], ["Zn", 0.7429, 0.3991, 0.7878], ["Zn", 0.86, 0.3582, 0.9403], ["O", 0.2308, 0.628, 0.8188], ["Zn", 0.3128, 0.8188, 0.7999], ["Zn", 0.4215, 0.8801, 0.7387], ["Zn", 0.2711, 0.554, 0.7826], ["O", 0.0044, 0.5004, 0.6114], ["O", 0.6746, 0.3492, 0.9654], ["O", 0.3206, 0.652, 0.9655], ["O", 0.3964, 0.2979, 0.7573], ["Zn", 0.8676, 0.5916, 0.8856], ["O", 0.3501, 0.023, 0.9075], ["Zn", 0.1189, 0.9631, 0.8068], ["O", 0.9648, 0.4865, 0.7853], ["O", 0.9984, 0.5092, 0.9651], ["Zn", 0.9978, 0.186, 0.6915]]}, "definitions": "The barrier for holes is the channel's valence edge less the insulator's, and that for electrons is the insulator's conduction edge less the channel's. By our own rule, the glass's valence edge passes over one filled level for every 20 anions, which in oxides usually puts it 0.2 to 0.7 eV under the highest, and with nitrogen can put it further. Its conduction edge passes over up to as many empty levels that are spread over fewer than ten atoms.", "run_times": ["r²SCAN and HSE06 on the channel's crystal (8 atoms): 8 s on 16 vCPUs (Intel Xeon).", "melt, quench and vibrations of the glass with PET-MAD, 6 runs (134 atoms): 1,139 to 3,505 s each on 4 vCPUs (AMD EPYC, Intel Xeon).", "r²SCAN relaxation of the glass in the DFT code, 6 runs (134 atoms): 157 to 312 s each on 16 vCPUs (AMD EPYC, Intel Xeon).", "levels of the glass in the DFT code, once with HSE06 and twice with dielectric-dependent PBE0, 6 runs (134 atoms): 590 to 1,061 s each on 16 vCPUs (AMD EPYC, Intel Xeon).", "melt and quench of the insulator on the channel with PET-MAD, 10 runs (306 atoms): 820 to 2,465 s each on 16 vCPUs (AMD EPYC, Intel Xeon).", "r²SCAN relaxation of the stack in the DFT code, 10 runs (402 atoms): 261 to 783 s each on 16 vCPUs (AMD EPYC, Intel Xeon)."]}